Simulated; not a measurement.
{"step": "H in the O vacancy → the vacancy + H on a nearby anion, in a cell of charge +1", "site": "a vacancy of O", "place": "2.4 Å into the amorphous In₂O₃ from interface 1, amorphous In₂O₃ under amorphous HfO₂", "stack": "amorphous HfO₂ on amorphous In₂O₃", "series": ["the reactions of one O vacancy (at O130, a vacancy of O) in a stack of amorphous HfO₂ on amorphous In₂O₃, by the reagent", "the step H in the O vacancy → the vacancy + H on a nearby anion, in a cell of charge +1, at the O vacancy of amorphous In₂O₃ in a stack of amorphous HfO₂ on amorphous In₂O₃, by its depth at interface 1, amorphous In₂O₃ under amorphous HfO₂"], "model": "The clean cell has 250 atoms and is 11.0 × 11.0 Å in the plane. It repeats 14 Å of amorphous In₂O₃ and 12 Å of amorphous HfO₂, with no vacuum. The periodic stack has 14 Å of amorphous In₂O₃ and 12 Å of amorphous HfO₂, with two abrupt interfaces and no hydrogen. Both glasses were melted and quenched together, with walls to keep their cations from mixing, on the learned potential NEP89, and then annealed on the learned potential PET-MAD, while a restraint kept the layers from polarising along the normal. This one was chosen from 8 that r²SCAN relaxed, by their energies, gaps, built-in fields and odd coordinations. r²SCAN aged it by keeping whichever of 420 local disturbances lowered it without ordering the glass further, and relaxed its atoms and its period at a fixed area. It is one model of many possible local structures.", "method": "Plane-wave PAW DFT in our DFT code, with waves that fade out about a cutoff of 510 eV and end at 561, the one k-point (¼, ¼, ¼) and 0.01 eV of Gaussian smearing. A model of springs sketched routes for this step, with its possible partners and the sides from which they meet. A learned potential followed those, and proposed 4 routes. The meta-GGA r²SCAN took a single point at each one's top, and relaxed the ends of each, with all atoms free in a fixed lattice. It ran a climbing-image nudged elastic band of five inner images on 2 of them, and the one with about the lowest top is given, with a preference for the named bonds and for low ends. That path dipped under an end, so it was run again from the dip. The screened hybrid HSE06 then relaxed that route's ends and band again. The values in the double range-separated hybrid HISS are single points on HSE06's structures. A charge's periodic images are removed by this study's own solution of Komsa and Pasquarello's model for layered dielectrics. A band edge is the bulk's in the same functional, lined up by the potential in its layer. Every functional's start, top and end were solved with a search for lower electronic states. This is one step at one site of one model, and another mechanism can be lower. The energies have no vibrations, tunnelling or temperature.", "known_errors": "Against 10 measured activation energies of H₂'s reaction with dangling bonds and of the H's loss, with zero-point terms, HSE06 was 0.35 eV off on average (16% of their size). That missed our marks, but beat predicting no change between like cases. The others' mean misses were: HISS 0.36 eV (17%), r²SCAN 0.39 eV (18%). At the Si and Ge of a channel, its barriers counted from H₂ in the gas were on average 0.33 eV too low (21%), and its energies to free an H atom 0.48 eV too high (18%). Some of the measured barriers count from H₂ dissolved in the oxide, which could move that first error by 0.1 eV (6%) either way. Those are all in Si, SiGe, SiC or SiO₂, and no other material's, passivant's or step's energy was checked. In 162 cases drawn at random, a wider search from another seed found a top over 0.1 eV lower in r²SCAN for 11, by up to 1.05 eV (65% of its barrier). In 124 cases, VASP's r²SCAN barrier on the same structures differed by 0.01 eV on average (0.9%).", "notes": ["In HSE06 the program warned that an end may lie above its minimum, which would make the barrier from it too low.", "In HSE06 an atom over 5 Å away moves by over 0.4 Å between the ends, so the energies may include a change in the stack itself.", "The two paths differ in whether In13–O90, O129–Hf131, In13–O174 and Hf139–O250 change, so some of the functionals' spread may come from that.", "In HSE06, HISS and r²SCAN the end has two electrons in the stack's own bands, or on atoms further from the site. Its energy then may depend on this thin cell, so no barrier or reaction energy uses it."], "conventions": "The reaction energy is the end's less the start's. Each is this route's own local minimum, with the reactants or the products side by side, and their lowest form can lie well under it. Atoms keep their numbers in the clean stack, but for added ones and the site's own H, which follow those, and z runs across the layers. Each near atom is given in one periodic image, so a bond may cross the cell's edge. An IAO charge is an atom's charge in our DFT code's intrinsic atomic orbitals. This thin cell's gap is wider than the bulk's, so it can hold a carrier on atoms that it would leave in a thick layer.", "bonds_in_HSE06": {"broken": ["In8–O112", "In13–O90", "In21–H251", "In44–H251", "O129–Hf131"], "formed": ["In13–O174", "O220–H251"]}, "barrier_eV": {"HSE06": 1.39, "HISS": 1.57, "r²SCAN": 1.41}, "agreement_of_the_functionals": {"spread_of_the_barrier": "0.18 eV, or 13% of HSE06's barrier"}, "paths": {"HSE06": {"distance_along_it_angstrom": [0.0, 1.08, 2.01, 3.28, 4.28, 5.47, 6.42], "uncorrected_energy_eV": [0.0, 0.0, 0.07, 1.37, 0.27, -0.3, -0.39], "lengths_angstrom": {"In8–O112": [2.39, 2.41, 2.43, 2.47, 2.52, 2.82, 2.85], "In12–H251": [2.3, 2.29, 2.32, 2.27, 2.45, 2.72, 2.73], "In13–O90": [2.26, 2.88, 2.79, 2.73, 2.7, 2.66, 2.74], "In13–O174": [2.78, 2.23, 2.28, 2.29, 2.29, 2.3, 2.24], "In21–H251": [2.12, 2.12, 2.13, 2.09, 2.47, 2.7, 2.72], "In44–H251": [2.0, 1.99, 1.91, 2.11, 2.95, 3.75, 3.87], "O129–Hf131": [2.75, 3.0, 3.06, 3.05, 3.06, 3.04, 3.06], "O220–H251": [2.53, 2.51, 2.38, 1.34, 0.97, 0.97, 0.97]}}, "r²SCAN": {"distance_along_it_angstrom": [0.0, 0.7, 1.47, 2.13, 2.87, 3.75, 4.47], "uncorrected_energy_eV": [0.0, 0.11, 0.6, 1.4, 0.28, -0.37, -0.49], "lengths_angstrom": {"In8–O112": [2.39, 2.45, 2.53, 2.51, 2.59, 2.77, 2.79], "In12–H251": [2.27, 2.28, 2.29, 2.29, 2.4, 2.57, 2.71], "In21–H251": [2.1, 2.08, 2.09, 2.11, 2.43, 2.63, 2.7], "In44–H251": [2.0, 1.92, 1.81, 2.09, 2.72, 3.38, 3.8], "Hf139–O250": [2.94, 2.68, 2.54, 2.51, 2.48, 2.48, 2.6], "O220–H251": [2.53, 2.4, 2.05, 1.38, 0.98, 0.98, 0.98]}}}, "hydrogen's_vibrations_in_r²SCAN": {"moving_atoms_with_all_others_held": ["H251"], "harmonic_modes_per_cm": {"start": [726, 1019, 1125], "top": ["1341i", 661, 1162], "end": [769, 886, 3454]}, "zero_point_energy_to_add_eV": {"barrier": {"H": -0.065, "D": -0.046}, "reverse_barrier": {"H": -0.204, "D": -0.144}, "reaction_energy": {"H": 0.139, "D": 0.098}}}, "rates": {"about": "Estimates as (kT/h) exp(−barrier/kT), with any zero-point term above, and with no entropy or tunnelling. They are for atoms that already lie as at that end, so the supply of a reactant isn't in them. A barrier under 0.15 eV has none, nor has a path with no top between its ends, or an end that is held or that lies over a dip. The isotope ratio is from the harmonic partition functions of the modes above. An error of 0.1 eV is a factor of 18 at 125 °C, and of 6 at 400 °C.", "forward at 125 °C": {"log10_per_second": {"HSE06": -3.9, "HISS": -6.1, "r²SCAN": -4.1}, "spread_in_decades": 2.2, "rate_over_that_with_D_for_every_moving_H": 1.8}, "forward at 400 °C": {"log10_per_second": {"HSE06": 3.2, "HISS": 1.9, "r²SCAN": 3.1}, "spread_in_decades": 1.3, "rate_over_that_with_D_for_every_moving_H": 1.6}}, "electrons_in_HSE06": {"gap of amorphous In₂O₃, eV": 2.04, "start": {"iao_charges": {"H251": -0.24, "In44": 1.16, "In21": 1.15, "In12": 1.2, "In29": 1.23, "O220": -0.83}}, "top": {"iao_charges": {"H251": 0.11, "In44": 0.91, "In21": 1.13, "In12": 1.19, "In29": 1.22, "O220": -0.82}, "localised orbitals over the valence edge of amorphous In₂O₃": [{"eV": 1.38, "spin": "both", "filling": 1.0, "largest_shares": {"H251": 0.22, "O220": 0.16, "O104": 0.12, "In44": 0.11}}]}, "end": {"iao_charges": {"H251": 0.39, "In44": 1.17, "In21": 1.16, "In12": 1.17, "In29": 1.21, "O220": -0.73}}}, "ends_in_HSE06": {"start": [{"atom": "H251", "bonds_angstrom": {"In44": 1.998, "In21": 2.119}, "bond_angles_degrees": [98.4]}, {"atom": "In44", "bonds_angstrom": {"O104": 1.992, "H251": 1.998, "O96": 2.095, "O112": 2.102, "O239": 2.203}}, {"atom": "In21", "bonds_angstrom": {"O220": 2.104, "O225": 2.109, "H251": 2.119, "O104": 2.159, "O89": 2.179, "O113": 2.296}}, {"atom": "In12", "bonds_angstrom": {"O111": 2.078, "O107": 2.098, "O220": 2.17, "O61": 2.191, "O87": 2.27}}, {"atom": "In29", "bonds_angstrom": {"O250": 2.034, "O102": 2.081, "O112": 2.097, "O87": 2.132}, "bond_angles_degrees": [82.6, 89.6, 101.3, 122.3, 125.3, 127.4]}, {"atom": "O220", "bonds_angstrom": {"In3": 2.088, "In21": 2.104, "In12": 2.17}, "bond_angles_degrees": [110.7, 115.7, 126.1]}], "end": [{"atom": "H251", "bonds_angstrom": {"O220": 0.974}}, {"atom": "In44", "bonds_angstrom": {"O104": 1.988, "O96": 2.07, "O112": 2.073, "O239": 2.137}, "bond_angles_degrees": [87.7, 90.3, 96.2, 110.7, 125.8, 132.3]}, {"atom": "In21", "bonds_angstrom": {"O225": 2.062, "O104": 2.103, "O113": 2.13, "O89": 2.139, "O220": 2.284}}, {"atom": "In12", "bonds_angstrom": {"O111": 2.032, "O107": 2.059, "O61": 2.097, "O87": 2.184, "O220": 2.381}}, {"atom": "In29", "bonds_angstrom": {"O250": 2.051, "O112": 2.06, "O102": 2.063, "O87": 2.15}, "bond_angles_degrees": [83.1, 87.3, 109.3, 117.3, 122.0, 130.0]}, {"atom": "O220", "bonds_angstrom": {"H251": 0.974, "In3": 2.276, "In21": 2.284, "In12": 2.381}, "bond_angles_degrees": [100.1, 102.9, 105.9, 108.7, 115.1, 121.7]}]}, "near_atoms_in_HSE06_angstrom": {"start": {"H251": [0.87, -0.48, 0.64], "O220": [-1.1, 1.09, 0.41], "In21": [-1.16, -0.92, 1.03], "In44": [1.21, -1.87, -0.75], "In12": [0.95, 1.78, 0.24], "O111": [1.18, 1.37, -1.78], "O104": [-0.77, -2.04, -0.77], "O87": [3.06, 0.93, 0.33], "O113": [-0.82, -0.22, 3.19], "O107": [1.06, 2.4, 2.25], "O112": [2.92, -2.04, 0.47], "In3": [-2.75, 2.26, 0.93], "O96": [2.46, -1.17, -2.28], "In29": [3.03, -0.51, 1.9], "O89": [-0.29, -2.58, 2.14], "O225": [-3.12, -1.6, 0.63], "O250": [1.88, -0.28, 3.56], "O237": [-1.66, 2.79, 2.61], "In15": [3.45, 0.84, -1.82], "O226": [-3.15, 1.36, -2.35], "In46": [-4.17, -0.24, -1.23], "O61": [1.91, 3.72, -0.09], "O120": [-4.29, 0.84, 0.52], "O217": [-3.37, 3.64, -0.48], "In8": [3.91, -2.8, -1.57], "In38": [-1.74, -4.05, 2.14], "O126": [-3.16, -2.39, 3.29], "In24": [2.45, 3.95, 2.35], "O90": [-3.83, -4.7, 1.81], "O174": [3.98, 2.98, 3.77], "In13": [-5.28, 4.67, 2.42], "O129": [5.27, 3.0, 5.99], "Hf131": [-4.66, 5.48, 6.5]}, "top, those over 0.1 Å from the start": {"H251": [0.0, 0.0, 0.0], "O220": [-0.88, 0.88, 0.5], "In21": [-1.26, -1.31, 1.04], "In44": [1.1, -1.62, -0.78], "In12": [1.14, 1.96, 0.13], "O111": [1.22, 1.48, -1.84], "O104": [-0.77, -2.56, -0.68], "O113": [-0.96, -0.51, 3.08], "O107": [1.11, 2.47, 2.11], "O112": [2.78, -2.01, 0.49], "In3": [-2.66, 2.15, 0.87], "O89": [-0.33, -2.86, 2.17], "O225": [-3.22, -1.62, 0.55], "O250": [1.55, -0.18, 3.36], "O237": [-1.64, 2.58, 2.62], "O226": [-3.09, 1.29, -2.3], "O61": [1.99, 3.88, -0.18], "O217": [-3.3, 3.52, -0.53], "In38": [-1.66, -4.4, 2.04], "O126": [-3.3, -2.25, 3.32], "In24": [2.39, 4.08, 2.35], "O90": [-3.75, -4.62, 1.84], "O174": [4.01, 3.09, 3.8], "In13": [-5.5, 4.49, 2.76], "O129": [5.15, 2.78, 6.07]}, "end, those over 0.1 Å from the start": {"H251": [-1.31, 0.99, -0.7], "O220": [-1.12, 1.08, 0.25], "In21": [-1.3, -1.02, 1.12], "In44": [1.24, -1.92, -0.92], "In12": [1.09, 1.95, 0.17], "O104": [-0.73, -1.82, -0.74], "O113": [-1.05, -0.1, 3.03], "O112": [2.61, -1.95, 0.64], "In3": [-2.88, 2.33, 0.99], "O96": [2.55, -1.17, -2.34], "In29": [2.96, -0.45, 2.0], "O250": [1.61, -0.24, 3.54], "O226": [-3.02, 1.32, -2.23], "O61": [1.99, 3.83, -0.07], "In8": [3.95, -2.87, -1.7], "In38": [-1.68, -4.16, 2.09], "O126": [-3.23, -2.27, 3.31], "In24": [2.37, 4.05, 2.31], "O90": [-3.75, -4.61, 1.86], "O174": [4.06, 3.08, 3.76], "In13": [-5.53, 4.51, 2.75], "O129": [5.17, 2.76, 6.03]}}, "other_routes_in_r²SCAN": ["Its top lies 0.17 eV over the given one's."], "run_times": ["r²SCAN relaxation in our DFT code (250 atoms): 114 s on 16 vCPUs (AMD EPYC).", "r²SCAN single point with a search for lower states in our DFT code, 4 runs (250 atoms): 163 to 331 s each on 32 vCPUs (AMD EPYC).", "sketches of the reaction's routes from a model of springs: 6 s on 2 vCPUs (AMD EPYC).", "searches for saddles and their ends with a learned potential, and not DFT (250 atoms): 46 s on one shared H100.", "r²SCAN single point in our DFT code, 4 runs (250 atoms): 93 to 109 s each on 16 vCPUs (AMD EPYC).", "r²SCAN relaxation of a reaction's end in our DFT code, 10 runs (250 atoms): 114 to 351 s each on 16 vCPUs (AMD EPYC, Intel Xeon).", "r²SCAN elastic band in our DFT code, 3 runs (250 atoms): 787 to 1,255 s each on 32 vCPUs (AMD EPYC, Intel Xeon).", "HSE06 relaxation in our DFT code (250 atoms): 29 s on one H200.", "HSE06 single point with a search for lower states in our DFT code, 4 runs (250 atoms): 55 to 69 s each on one H200.", "HSE06 relaxation of a reaction's end in our DFT code, 2 runs (250 atoms): 22 to 53 s each on one H200.", "HSE06 elastic band in our DFT code (250 atoms): 272 s on one H200.", "HISS single point with a search for lower states in our DFT code, 4 runs (250 atoms): 77 to 92 s each on one H200.", "r²SCAN displacements of hydrogen in our DFT code, 3 runs (250 atoms): 213 to 463 s each on 16 vCPUs (AMD EPYC, Intel Xeon)."]}